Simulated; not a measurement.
{"formula": "RaCrF4", "space_group": "I4/mcm", "property": "relaxed structure and formation energy", "method": {"name": "r²SCAN+U (U = 1 eV on Cr)", "program": "dft", "known_error": "On oxides and halides with a U in our tests, it missed measured formation enthalpies by 0.03 eV per atom and volumes by 1% on average."}, "notes": ["DFT took every step of the relaxation. No distortion of lower symmetry was looked for, except any that an order of spins or orbitals brings, so the crystal may be unstable against one.", "The values with spin–orbit coupling rest on a further run, with no atom moved and the spins started along c. All the others leave it out.", "The hull is built from a list of measured and predicted phases of these elements, in the same method. Most of those were relaxed by a learned potential and then loosely by DFT, which in a few left the potential's cell as it was.", "The energies of the metals with a U, and of O₂, F₂ and Cl₂, each have a shift that is fitted to measured formation enthalpies.", "In our tests on fluorides of Cr and Co, the method favoured the metal's higher valence by about 0.2 eV per metal atom, which bears on the energy above the hull.", "The formation energy is relative to bcc Ra, Cr's fitted energy and F₂'s fitted energy.", "Nearly all the compounds of Ra from which the hull is built are copies of like elements' compounds, so a missing competing phase is likelier than usual.", "Radium has no stable isotope, so this crystal is radioactive.", "In our tests on five chlorides and bromides, the gap in r²SCAN with a U was up to 1.5 eV too narrow. We have tested no fluoride, whose gap may be several eV too narrow.", "r²SCAN+U can choose the wrong magnetic order, or give one to a crystal that really has none."], "caution": "Some of these results are doubtful; see the notes after them.", "values": {"formation_energy_eV_per_atom": -3.403, "energy_above_hull_meV_per_atom": 68, "band_gap_eV": 3.29, "gap_is_direct": false, "least_direct_gap_eV": 3.37, "density_g_per_cm3": 5.42, "volume_Å3_per_atom": 18.09, "magnetic_order": "antiferromagnetic", "kind_of_order_is_decided_in_this_method": false, "net_moment_μB_per_formula_unit": 0.0, "formation_energy_with_spin_orbit_eV_per_atom": -3.401, "band_gap_with_spin_orbit_eV": 3.28, "dimensions_of_bonding": 3, "is_polar": false, "nearest_neighbours_Å": {"Cr–F": 1.96, "Ra–F": 2.75}, "neighbours": {"Ra": "8 F at 2.75 Å [RaF₈ square antiprism]", "Cr": "4 F at 1.96 Å [CrF₄ square]", "F": "1 Cr at 1.96 Å and 2 Ra at 2.75 Å"}, "lowest_mixture_of_other_formulas": [{"formula": "RaCrF5", "space_group": "P2_12_12_1", "share_of_atoms": 0.778, "formation_energy_eV_per_atom": -3.588, "structure_is_by_analogy": true}, {"formula": "RaF2", "space_group": "Fm-3m", "share_of_atoms": 0.167, "formation_energy_eV_per_atom": -4.086}, {"formula": "Cr", "share_of_atoms": 0.056}], "energy_above_that_mixture_meV_per_atom": 68}, "structure": {"cell": {"a": 6.179, "c": 11.374}, "sites": [["Ra", "4a", 0, 0, 0.25], ["Cr", "4d", 0, 0.5, 0], ["F", "16l", 0.1605, 0.6605, 0.1204]], "relaxed_in": "r²SCAN+U (U = 1 eV on Cr)", "before_relaxation": {"source": "a calculated one, made by putting other elements into a structure from the Materials Project or the Crystallography Open Database, with its cell estimated from like compounds, by learned potentials and a fit to DFT's volumes", "space_group": "I4/mcm", "cell": {"a": 6.345, "c": 10.514}, "sites": [["Ra", "4a", 0, 0, 0.25], ["Cr", "4d", 0, 0.5, 0], ["F", "16l", 0.1669, 0.6669, 0.1214]]}}, "notes_on_the_results": {"notes": ["The lowest orders that were compared lie within 1 meV per magnetic atom of each other, so in this method the crystal would order only below about 10 K, if at all, unless other pairs of spins couple more strongly.", "Through its 8 F, Ra shares edges with 4 Ra, and corners with 8 Cr. Through its 4 F, Cr shares corners with 8 Ra.", "Another structure of this formula, one built by analogy in space group Cmc2_1, lies 14 meV per atom above the crystal.", "The relaxed crystal is itself among the listed phases, one built by analogy with a form of SrCrF₄.", "The lowest calculated mixture of competing phases rests on the fitted energy of Cr, with which that metal's compounds are usually off by 0.1 eV for each of its atoms, and seldom by over 0.3. Alloys and other metal-rich compounds of Cr are left out in r²SCAN+U, and one of them might lower the mixture.", "The magnetic order is undecided, since the lowest states are too close to rank with confidence.", "The gap depends on the order: in r²SCAN+U and on the same k-points, another state, with a net moment of 4.0 μB per formula unit, has a gap that is 0.31 eV narrower.", "Occupations of the d shells' natural orbitals, out of 1 for each spin, with U = 1 eV on Cr: Cr, majority 0.99 × 2, 0.98, 0.91, 0.20 and minority 0.15, 0.06, 0.04 × 3.", "The electrons with a U may settle in several states, and this is the lowest that a search found in this cell.", "The band gap is indirect, from a point near k = (0.27, 0.27, 1) to Γ. The least direct gap lies at Γ. Here k is in the reciprocal axes of the conventional cell."]}, "run_times": {"relaxation_and_ground_state": ["r²SCAN+U single point, 17 runs (spin-polarised): from 7 s (12 atoms, 3×3×3 k-mesh, light settings) to 92 s (12 atoms, 200 k-points) on 4 vCPUs, summing to 12 min.", "r²SCAN+U single point (24 atoms, 64 k-points, spin-polarised, light settings): 4 s on one H100 GPU.", "r²SCAN+U single point, 2 runs (24 atoms, 64 k-points, spin-polarised, light settings): 8 to 30 s each on 16 vCPUs.", "r²SCAN+U search for the lowest filling of the orbitals, 2 runs (12 atoms, 16 k-points, spin-polarised, light settings): 12 to 34 s each on 4 vCPUs (Intel Xeon).", "r²SCAN+U relaxation, 2 runs (12 atoms, 75 k-points, spin-polarised): 53 s (6 steps) and 77 s (2 steps) on 4 vCPUs.", "r²SCAN+U single point with band energies, 3 runs (12 atoms, spin-polarised): from 36 s (32 k-points, bands at 13 k-points) to 99 s (200 k-points, bands at 32 k-points) on 4 vCPUs, summing to 3.0 min.", "r²SCAN+U+SOC single point with band energies (12 atoms, 32 k-points, bands at 13 k-points): 39 s on 16 vCPUs (AMD EPYC 9R45).", "Together these used 90 vCPU-minutes and 4 s of an H100."]}}